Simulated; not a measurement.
{"formula": "Co3Se8", "space_group": "R-3", "property": "electric field gradients and quadrupole couplings", "method": {"name": "r²SCAN", "program": "dft", "known_error": "In our tests on 74 crystals, none a known magnet or with a U, 83 quadrupole couplings lay typically 10% from the measured ones, but small ones can be far off, and in four salts with nearly degenerate d orbitals Fe's Mössbauer splittings were mostly 1.6 to 3 times too large."}, "notes": ["The gradients are for atoms at rest. Vzz is the tensor's principal value of largest size. A coupling is the size of eQVzz/h, for the isotope's tabulated quadrupole moment Q (Stone, IAEA, INDC(NDS)-0833, 2021). A site's number counts its element's sites in the structure's order.", "The gradients are those of the magnetic state, whose order, uneven filling of the orbitals or slight distortion can give a site a gradient or an asymmetry that the structure's symmetry forbids. Where it makes a site's atoms differ, the largest is given. An NQR line leaves out the hyperfine field of that order, which would split it.", "The remaining notes are on the crystal's structure and ground state.", "Without a U, r²SCAN can turn an insulating sulfide or selenide with moments into a metal, as r²SCAN did GaV₄S₈ in our tests, though most such metals had no gap in HSE06 either.", "r²SCAN can give a metal moments that are too large, or that the real one lacks, and can choose the wrong order."], "caution": "Some of these results are doubtful; see the notes after them.", "structure": {"cell": {"a": 8.32, "c": 9.986}, "sites": [["Co", "9d", 0.5, 0, 0.5], ["Se", "6c", 0, 0, 0.123], ["Se", "18f", 0.0088, 0.2601, 0.3715]], "relaxed_in": "r²SCAN", "starting_structure": "a calculated one, made by putting other elements into a structure from the Materials Project or the Crystallography Open Database and relaxing it with the learned potential PET-OMat"}, "values": {"sites": {"Co": {"Vzz_1e21_V_per_m2": 2.85, "asymmetry": 0.95, "Vzz_axis": "at 72° to its shortest bond (to Se)", "isotope": "59Co", "quadrupole_coupling_size_MHz": 29.0, "highest_NQR_line_MHz": 5.61}, "Se1": {"Vzz_1e21_V_per_m2": 30.6, "asymmetry": 0.0}, "Se2": {"Vzz_1e21_V_per_m2": 35.8, "asymmetry": 0.62}}}, "ground_state": {"method": "r²SCAN", "program": "dft", "energy_above_hull_meV_per_atom": 11, "magnetic_order": "ferromagnetic"}, "notes_on_the_results": {"notes": ["By Löwdin's projections, Co's d orbitals hold 7.84 electrons, and dxy + dx²−y² − (dxz + dyz)/2 − dz² is +0.05, with z along the axis of Vzz. These counts move charge from anions to cations, so they compare only between sites with like neighbours, and to about 0.03 electron. A positive imbalance makes Vzz more positive, but uneven p orbitals, which aren't counted, often outweigh it.", "At Se1 and Se2, a coarser mesh of k-points may change the gradient by up to a quarter, or by 0.04 × 10²¹ V/m² where it is small.", "Where the asymmetry is near 1, Vzz's sign and axis say little."]}, "run_times": {"this_property": ["r²SCAN single point with electric field gradients, 2 runs (11 atoms, spin-polarised): 41 s (432 k-points) and 97 s (1,024 k-points) on 16 vCPUs (AMD EPYC).", "r²SCAN single point (11 atoms, 432 k-points, spin-polarised): 54 s on 16 vCPUs (AMD EPYC).", "Together these used 51 vCPU-minutes."]}}